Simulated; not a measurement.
{"formula": "La2Te5", "space_group": "Cmcm", "property": "Seebeck coefficient against doping and temperature", "of": {"carriers": "holes"}, "method": {"name": "Boltzmann equation at a constant relaxation time, on HSE06's bands with spin–orbit coupling, as our own script fitted them to its levels and r²SCAN's", "program": "The DFT code and BoltzTraP2 26.3.1", "known_error": "In our tests on five undoped semimetals at 300 K, it had the wrong sign in two, and missed the measured coefficients by 8 to 79 μV/K, while it gave another, Fe₂VAl, a false gap of about 1 eV. In later tests with the DFT code on ScAs and WSi₂, whose bands overlap by over 1 eV, it had the right signs, and missed their small coefficients by up to 7 μV/K. Our only test on a doped crystal whose bands overlap by over 0.1 eV in r²SCAN was Cu₃SbSe₄, which is really a semiconductor, and there it missed measured coefficients by up to 370 μV/K."}, "notes": ["Each mass is that of one parabolic band with as many holes and the same conductivity or Seebeck coefficient. Those are of the holes alone, and count the undoped crystal's own among them. The Seebeck mass is null where no such band was found.", "While one sign of carrier conducts, the coefficient depends on how the relaxation time changes with energy, and not on its length. The second set of values has scattering in proportion to the density of states, which in doped crystals missed measurements by more, nearly always falling short, and sometimes had the wrong sign. Among undoped semimetals it had the measured sign in CoSi, NbP, NbAs, TaAs and ScAs, but on r²SCAN's bands not in Fe₂VAl.", "Doping only moves the Fermi level in the static crystal's bands, which is crude at 10²¹ per cm³. Phonon drag and polarons are left out, and whether the crystal can be so doped or so heated isn't calculated."], "caution": "Some of these results are doubtful; see the notes after them.", "values": {"seebeck_coefficient_microvolt_per_K": null}, "structure": {"cell": {"a": 4.455, "b": 45.091, "c": 4.476}, "sites": [["La", "4c", 0, 0.0979, 0.25], ["La", "4c", 0, 0.3081, 0.25], ["Te", "4c", 0, 0.1734, 0.25], ["Te", "4c", 0, 0.3809, 0.25], ["Te", "4c", 0, 0.5413, 0.25], ["Te", "4c", 0, 0.7501, 0.25], ["Te", "4c", 0, 0.9588, 0.25]], "relaxed_in": "r²SCAN+rVV10", "starting_structure": "a calculated one from the Materials Project"}, "ground_state": {"method": "r²SCAN+rVV10", "program": "dft", "energy_above_hull_meV_per_atom": 0, "magnetic_order": "none"}, "notes_on_the_results": {"notes": ["The interpolation misses further points by about 80 meV, which is more than our check allows. So the figures are only a guide, and aren't counted as this crystal's values.", "The bands are r²SCAN's, corrected by a fit to HSE06's own levels at 63 k-points. Near the edges the fit misses a point that is left out of it by about 27 meV, on average.", "The bands have an overlap of 3.98 eV, against an overlap of 2.92 eV in r²SCAN with spin–orbit coupling. A narrow gap or an overlap can change much with the method, and these results with it. HSE06 was made self-consistent on a thin k-mesh, which can widen a narrow gap by about 0.05 eV. HSE06 places f bands only roughly, so these results would be unreliable if the narrow f bands of La lay near a band edge, which this calculation doesn't tell.", "Within 0.3 eV of their top, the valence bands have maxima at a point near k = (0.5, 0.26, 0.46) (2 valleys). Here k is in the reciprocal axes of the conventional cell. Near the conduction band's bottom the fit misses one of HSE06's own levels by 79 meV. Valleys with a barrier of under 15 meV between them count as one.", "BoltzTraP2 interpolated the bands from 719 k-points that symmetry leaves distinct, and misses further points in and around the overlap by about 80 meV.", "If the real crystal has a gap, even HSE06 may leave it too narrow or closed, since the structure was relaxed without one, which can move the bonds that set it.", "The undoped crystal's own electrons and holes change the coefficient by 10 μV/K or more up to 10²⁰ per cm³ at 300 K, up to 10²⁰ at 600 K and up to 10²¹ at 900 K, and the second set's often at heavier doping and lower temperature too. Those values hang on the overlap, and on giving electrons and holes the same relaxation time.", "The undoped values hang on the overlap, and the coefficient above all on the assumption that electrons and holes have the same relaxation time. At 300 K the two sets disagree even in its sign, so the bands alone don't settle it.", "The values without an axis are for grains of all orientations side by side. It can conduct under 5% as well along b as it does at best, so the coefficient there is of little use, and a few carriers of the other sign can set it.", "The highest power factor is sought among the dopings of 10¹⁷ to 10²¹ per cm³ that give the coefficient the carriers' own sign, and leave the Fermi level within 0.5 eV of the overlap. At 300, 600 and 900 K it is still rising at one of those limits. At 300, 600 and 900 K its coefficient is under 100 μV/K in size, so the carriers' own conduction of heat would leave a poor thermoelectric."]}, "run_times": {"this_property": ["r²SCAN single point (14 atoms, 25 k-points): 7 s on 4 vCPUs (AMD EPYC).", "r²SCAN single point (14 atoms, 432 k-points): 18 s on 16 vCPUs (AMD EPYC).", "r²SCAN single point with band energies (14 atoms, 140 k-points, bands at 162 k-points): 24 s on 16 vCPUs (AMD EPYC).", "r²SCAN+SOC single point with band energies, 19 runs (14 atoms, 135 k-points): from 43 s (bands at 9 k-points) to 2.2 min (bands at 66 k-points) on 16 vCPUs (AMD EPYC), summing to 28 min.", "Gaussian-process model of a hybrid's correction to the bands, 5 runs: 1 to 2 s each on 4 vCPUs (AMD EPYC), summing to 7 s.", "HSE06+SOC single point with band energies, 9 runs (14 atoms, 20 k-points, bands at 6 k-points, light settings): 1.8 to 2.7 min each on 32 vCPUs (AMD EPYC), summing to 20 min.", "BoltzTraP2, band interpolation and Boltzmann transport (14 atoms, 34 bands, 719 irreducible k-points): 43 s on 4 vCPUs (AMD EPYC).", "BoltzTraP2, band interpolation and search for valleys (14 atoms, 34 bands, 719 irreducible k-points): 26 s on 4 vCPUs (AMD EPYC).", "Together these used 18 vCPU-hours."]}}